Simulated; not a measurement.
{"formula": "Mg2Al2S5", "space_group": "P-3m1", "property": "point defect", "of": {"defect": "Mg on Al's site"}, "method": {"name": "r²SCAN+rVV10 supercell at one k-point, searched from several starting structures in PBEsol, corrected for its size, and set against HSE06's band edges", "program": "VASP 6.6.1, with our DFT code for the band edges and the permittivity, and pydefect 0.10.1 for the correction", "known_error": "This sort of defect wasn't checked systematically, but donors' levels deeper than 0.1 eV were 0.4 eV from measured ones on average, and anion vacancies' 0.6 eV, and localised holes were up to 0.8 eV too deep; formation energies were 0.5 eV off for Schottky and Frenkel pairs, nearly all in halides, and a like calculation of neutral oxygen vacancies was 0.8 eV off."}, "notes": ["Charges from +1 to −1 were calculated, in a supercell of 63 atoms whose images lie 9.7 Å apart. There, at one mean-value k-point, away from Γ, VASP relaxed ten defect structures with PBEsol, and then, with r²SCAN+rVV10, the best at each charge that the defect held. A relaxation stops, often at its first step in the second functional, once it is predicted to gain under 4 meV more in the first or 8 meV in the second, and that gain is counted. One that runs out of steps may have up to 50 meV left. The size correction (after Kumagai and Oba) uses a static permittivity of 6.6 to 9.6 by axis.", "The remaining notes are on the crystal's structure and ground state.", "The gap in r²SCAN+rVV10 is typically 20 to 30% too narrow, by our tests."], "caution": "Some of these results are doubtful; see the notes after them.", "structure": {"cell": {"a": 3.683, "c": 15.205}, "sites": [["Mg", "2d", "1/3", "2/3", 0.0992], ["Al", "2d", "1/3", "2/3", 0.6692], ["S", "1a", 0, 0, 0], ["S", "2d", "1/3", "2/3", 0.3934], ["S", "2d", "1/3", "2/3", 0.811]], "relaxed_in": "r²SCAN+rVV10", "starting_structure": "a calculated one, made by putting other elements into a structure from the Materials Project or the Crystallography Open Database and relaxing it with the learned potential PET-OMat"}, "values": {"host_band_gap_eV": 2.94, "stable_charges": [0, -1], "further_charges_may_be_stable": true, "transition_levels": [{"charges": "0/-1", "above_valence_band_eV": 0.75, "below_conduction_band_eV": 2.19, "kind": "hole localised at the defect"}], "formation_energy_with_fermi_level_at_valence_band_top_eV": {"+1": 1.1, "0": 0.37, "-1": 1.11}, "formation_energy_with_fermi_level_in_mid_gap_eV": -0.35, "growth_for_these_energies": {"favours_the_defect": "most", "chemical_potentials_from_elements_at_0_K_eV": {"Mg": -3.4, "Al": -3.25}, "in_equilibrium_with": ["the phases into which the crystal would decompose, in its place", "elemental S", "solid MgS from the Materials Project", "solid MgAl₂S₄ from the Materials Project"]}, "opposite_growth": {"chemical_potentials_from_elements_at_0_K_eV": {"Mg": -1.23, "Al": 0.0}, "in_equilibrium_with": ["the phases into which the crystal would decompose, in its place", "elemental Al", "solid MgS from the Materials Project", "solid MgAl₂S₄ from the Materials Project"], "adds_to_formation_energy_eV": 1.08}, "unpaired_electrons": {"0": 1, "-1": 0}, "capture_of_a_carrier": {"charge_before": 0, "captures": "electron", "zero_phonon_line_eV": 2.19, "relaxation_energy_eV": 0.61, "mean_phonon_energy_meV": 40, "huang_rhys_factor": 15.3, "classical_barrier_to_nonradiative_capture_eV": 1.03, "emission_peak_if_radiative_eV": 1.58, "emission_width_at_300_K_eV": 0.45}}, "ground_state": {"method": "r²SCAN+rVV10", "program": "our DFT code", "energy_above_hull_meV_per_atom": 29, "magnetic_order": "none"}, "notes_on_the_results": {"notes": ["Aligned by the mean electrostatic potential, HSE06's valence-band top lies 0.41 eV below r²SCAN+rVV10's, and its conduction-band bottom 0.09 eV above r²SCAN+rVV10's, whose gap is 2.44 eV with the supercell's settings. Unless it is said below, a deep level stays put while those edges move, so its depth changes by that edge's shift.", "At the level (0/−1) the hole is localised on a single S (one with 4 Mg neighbours). Its energy is taken from the orbital that it empties, in the distorted cell with that orbital filled, since r²SCAN would spread it out, and moves with the valence-band top from r²SCAN to HSE06. It isn't known whether the defect can turn positive, since no starting structure put a second hole into the first one's distortion.", "At a charge of −1, it has 4 S at 2.32 to 2.47 Å, where Al had 4 S at 2.16 to 2.33 Å. At a charge of 0 the defect has the localised hole. 50% of its orbital is on one S, with 24% in all on two more S nearby. The first S's 4 bonds to Mg, of 2.32 to 2.45 Å, lengthen by between 0.06 and 0.17 Å.", "At a charge of +1 it or the atoms near it can rearrange, but the best such structure that was found misses being stable by 0.73 eV where it comes nearest: it has 5 S at 2.39 to 2.85 Å, where Al had 4 S at 2.16 to 2.33 Å, and lies 1.4 Å off the site, and one S atom has moved 1.4 Å towards the defect's site, and two S have formed a bond of 2.10 Å.", "These energies put the crystal 29 meV per atom above its competing phases of other formulas, which is within the functional's error, so it is taken as level with them, which narrows the chemical potentials' range or fixes them.", "At a charge of 0 the defect can capture an electron from the conduction-band bottom, which frees 2.19 eV. The atoms then move, by 1.9 amu^½ Å in mass-weighted distance, and give 0.61 eV to phonons, so the emission peaks at 1.58 eV. Of that relaxation, 0.23 eV is the correction for the cell's size, mostly for the ions' polarisation beyond it. The motion and its forces are only those within the cell. By the forces that set off that motion, the phonons' mean energy is 40 meV, and so the Huang–Rhys factor is 15. That makes the band 0.37 eV wide at half its height in the cold, and 0.45 eV at 300 K. The two states' parabolas cross 1.0 eV up, which is the classical barrier to capture without light. Any error in HSE06's gap passes into these energies. Stiff modes rule the phonons' mean energy, so the Huang–Rhys factor is a lower bound. In our tests in GaN, this method's emission peaks were 0.15 to 0.9 eV too low.", "With the Fermi level less than 1.82 eV below the conduction-band bottom its energy is below zero, so it would form until it had pushed the Fermi level back.", "Only the nearest neighbours are listed, so longer bonds may be left out. HSE06 often makes so wide a gap too narrow, by a few tenths of an eV or, in the widest, by over 2 eV, so levels may lie further from one edge or both than is given, and one just inside the true gap may be missed. The edges' error also passes into the formation energies of charged states, and of those with a shallow or localised carrier."]}, "run_times": {"this_property": ["Our DFT code, r²SCAN single point, 2 runs (9 atoms): 6 s (300 k-points) and 8 s (72 k-points) on 4 vCPUs (AMD EPYC).", "Our DFT code, r²SCAN single point with band energies, 2 runs (9 atoms, 72 k-points): 7 s (bands at 26 k-points) and 11 s (bands at 74 k-points) on 4 vCPUs (AMD EPYC).", "Our DFT code, HSE06 single point with band energies (9 atoms, 72 k-points, bands at 1 k-point): 22 s on 16 vCPUs (AMD EPYC).", "Our DFT code, r²SCAN single point with band energies (9 atoms, 144 k-points, bands at 4 k-points): 6 s on 4 vCPUs (Intel Xeon 6975P-C).", "Our DFT code, r²SCAN DFPT Γ-point phonons, permittivity and Born charges with their ground state (9 atoms, 144 k-points, further k-points of its own for the field's response): 74 s on 4 vCPUs (Intel Xeon 6975P-C).", "pydefect, finite-size charge corrections, 14 runs: 2 to 6 s each on 4 vCPUs, summing to 40 s.", "Its runs, timed or not, include those on the perfect crystal, and any on an element, but not those behind its hull of competing phases."]}}